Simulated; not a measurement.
{"formula": "Pd9CuAg2", "space_group": "P4/mmm", "property": "plasma frequency and Fermi velocity", "method": {"name": "r²SCAN", "program": "The DFT code and BoltzTraP2 26.3.1", "known_error": "In our tests on 28 metals, its plasma frequencies missed the measured ones by 13% in the median and were mostly too high, most of all in the magnets Fe and FeSn, at 1.7 and 2.6 times the measured."}, "notes": ["BoltzTraP2 interpolated the bands from 4908 irreducible k-points. The sums over the Fermi surface are at 300 K, without spin–orbit coupling. The plasma frequency is Drude's, unscreened. All electrons are taken to have one mean free path λ, which isn't calculated. Correlations that make electrons heavier are left out.", "These are the figures of the magnetic order that is given, and can change much with that order."], "caution": "The crystal's structure or ground state is in some doubt; see the notes after the results.", "structure": {"cell": {"a": 3.923, "c": 11.7}, "sites": [["Pd", "1a", 0, 0, 0], ["Pd", "2e", 0, 0.5, 0.5], ["Pd", "2g", 0, 0, 0.3289], ["Pd", "4i", 0, 0.5, 0.1581], ["Cu", "1c", 0.5, 0.5, 0], ["Ag", "2h", 0.5, 0.5, 0.3293]], "relaxed_in": "r²SCAN", "starting_structure": "a calculated one from the Alexandria database"}, "values": {"plasma_frequency_eV": 5.78, "rms_fermi_velocity_1e5_m_per_s": 4.26, "resistivity_times_mean_free_path_1e-16_ohm_m2": 7.99, "lowest_plasma_frequency_eV": 5.61, "highest_plasma_frequency_eV": 5.86, "resistivity_times_mean_free_path_along_best_axis_1e-16_ohm_m2": 7.89, "resistivity_times_mean_free_path_along_worst_axis_1e-16_ohm_m2": 8.2, "spin_polarisation_of_current_percent": 5}, "ground_state": {"method": "r²SCAN", "program": "dft", "energy_above_hull_meV_per_atom": 9, "magnetic_order": "ferromagnetic", "kind_of_order_is_decided_in_this_method": false}, "notes_on_the_results": {"notes": ["The plasma frequency is 5.86 eV in the ab plane and 5.61 along c, with a root mean square of 5.78.", "The resistivity times λ is 7.89 × 10⁻¹⁶ Ω m² in the ab plane and 8.20 along c, with a harmonic mean of 7.99.", "The mean plasma frequency is 4.18 eV for the majority spin and 3.99 eV for the minority spin, which add in squares. In these sums the two spins have 0.49 and 0.56 states per eV and atom, with root-mean-square velocities of 4.51 and 4.03 × 10⁵ m/s. With one relaxation time, the current's spin polarisation is 5%, in favour of the majority spin.", "The remaining notes are on the crystal's structure and ground state.", "The magnetic order is undecided, since the lowest states are too close to rank with confidence. DFT often gives a metal weak moments that the real one lacks, so this one's may not be real."]}, "run_times": {"this_property": ["r²SCAN single point with band energies, 32 runs (12 atoms, 486 k-points, spin-polarised): from 15 s (bands at 56 k-points) to 59 s (bands at 327 k-points) on 16 vCPUs, summing to 23 min.", "BoltzTraP2, band interpolation and Boltzmann transport, 5 runs (12 atoms): from 16 s (21 bands, 56 irreducible k-points) to 45 s (22 bands, 1,800 irreducible k-points) on 4 vCPUs (Intel Xeon), summing to 2.4 min.", "BoltzTraP2, band interpolation and Boltzmann transport (12 atoms, 22 bands, 4,908 irreducible k-points): 2.4 min on 32 vCPUs (Intel Xeon).", "Together these used 7.6 vCPU-hours."]}}